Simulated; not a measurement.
{"series": "A free film of a compound in the phase antipolar orthorhombic (Pbca) with (211) faces, 5 layers of cations thick, at its crystal's own lattice, with 3 × (HF taken up) on each face of the cell", "what_changes": "the compound", "about": "These values are gathered from the members' own records, and the series may have further members that aren't given here. A pair of members is compared in the methods that have both. The methods disagree on it if two put it in opposite orders, each by more than any stated margin, and it's otherwise too close to tell if one is within that margin. Signs are counted likewise. A percentage is null where the mean size is within the margin. Agreement between methods doesn't show that they're right.", "quantities": [{"quantity": "the mean surface energy of its two faces, against free HF at 0 K, in J/m²", "methods_and_checks": ["Single points, in VASP unless another code is named, on r²SCAN+rVV10 structures that the learned potential PET-MAD searched, at 0 K with static nuclei. One-shot HSE06 is HSE06's energy and levels on r²SCAN+rVV10's orbitals, without self-consistency. It hasn't been checked against measurements. A search with twice the effort, from another seed, found a lower form, by over 0.02 J/m², in 3 of 34 films with an ending or moved ions that keep their phase. The largest gain was 0.09 J/m², or 8% of their mean surface energy. The records give the forms so found, but a film with no such start may have missed as much."], "members": [{"member": "HfO2", "r²SCAN+rVV10": 0.444, "r²SCAN": 0.247, "PBEsol": 0.233, "LDA": 0.281, "one-shot HSE06": 0.21}, {"member": "ZrO2", "r²SCAN+rVV10": 0.363, "r²SCAN": 0.193, "PBEsol": 0.215, "LDA": 0.253, "one-shot HSE06": 0.208}, {"member": "Hf0.5Zr0.5O2", "r²SCAN+rVV10": 0.408, "r²SCAN": 0.224, "PBEsol": 0.228, "LDA": 0.271, "one-shot HSE06": 0.214}], "agreement": {"margin": 0.02, "all methods": {"on_each_member's_sign": {"agree": 3, "disagree": 0}, "on_each_pair's_order": {"agree": 0, "disagree": 0, "too_close_to_tell": 3}}, "r²SCAN against r²SCAN+rVV10": {"on_each_member's_sign": {"agree": 3, "disagree": 0}, "on_each_pair's_order": {"agree": 3, "disagree": 0}, "mean_difference": -0.184, "mean_absolute_difference_as_percent_of_the_mean_size": 45.3, "mean_absolute_difference_in_changes_between_members_as_percent_of_their_mean_size": 33.3}, "PBEsol against r²SCAN+rVV10": {"on_each_member's_sign": {"agree": 3, "disagree": 0}, "on_each_pair's_order": {"agree": 0, "disagree": 0, "too_close_to_tell": 3}, "mean_difference": -0.18, "mean_absolute_difference_as_percent_of_the_mean_size": 44.4, "mean_absolute_difference_in_changes_between_members_as_percent_of_their_mean_size": 77.8}, "LDA against r²SCAN+rVV10": {"on_each_member's_sign": {"agree": 3, "disagree": 0}, "on_each_pair's_order": {"agree": 1, "disagree": 0, "too_close_to_tell": 2}, "mean_difference": -0.137, "mean_absolute_difference_as_percent_of_the_mean_size": 33.7, "mean_absolute_difference_in_changes_between_members_as_percent_of_their_mean_size": 65.4}, "one-shot HSE06 against r²SCAN+rVV10": {"on_each_member's_sign": {"agree": 3, "disagree": 0}, "on_each_pair's_order": {"agree": 0, "disagree": 0, "too_close_to_tell": 3}, "mean_difference": -0.194, "mean_absolute_difference_as_percent_of_the_mean_size": 48.0, "mean_absolute_difference_in_changes_between_members_as_percent_of_their_mean_size": 97.5}}}, {"quantity": "the film's energy over the compound's usual crystal, against free HF at 0 K, in meV per cation", "methods_and_checks": ["Single points, in VASP unless another code is named, on r²SCAN+rVV10 structures that the learned potential PET-MAD searched, at 0 K with static nuclei. One-shot HSE06 is HSE06's energy and levels on r²SCAN+rVV10's orbitals, without self-consistency. It hasn't been checked against measurements. A search with twice the effort, from another seed, found a lower form, by over 0.02 J/m², in 3 of 34 films with an ending or moved ions that keep their phase. The largest gain was 0.09 J/m², or 8% of their mean surface energy. The records give the forms so found, but a film with no such start may have missed as much."], "members": [{"member": "HfO2", "r²SCAN+rVV10": 148.0, "r²SCAN": 113.0, "PBEsol": 107.4, "LDA": 107.5, "one-shot HSE06": 115.6}, {"member": "ZrO2", "r²SCAN+rVV10": 124.1, "r²SCAN": 94.6, "PBEsol": 102.2, "LDA": 98.3, "one-shot HSE06": 113.6}, {"member": "Hf0.5Zr0.5O2", "r²SCAN+rVV10": 136.4, "r²SCAN": 104.1, "PBEsol": 105.2, "LDA": 103.2, "one-shot HSE06": 115.1}], "agreement": {"margin": 3.0, "all methods": {"on_each_member's_sign": {"agree": 3, "disagree": 0}, "on_each_pair's_order": {"agree": 0, "disagree": 0, "too_close_to_tell": 3}}, "r²SCAN against r²SCAN+rVV10": {"on_each_member's_sign": {"agree": 3, "disagree": 0}, "on_each_pair's_order": {"agree": 3, "disagree": 0}, "mean_difference": -32.3, "mean_absolute_difference_as_percent_of_the_mean_size": 23.7, "mean_absolute_difference_in_changes_between_members_as_percent_of_their_mean_size": 23.0}, "PBEsol against r²SCAN+rVV10": {"on_each_member's_sign": {"agree": 3, "disagree": 0}, "on_each_pair's_order": {"agree": 1, "disagree": 0, "too_close_to_tell": 2}, "mean_difference": -31.2, "mean_absolute_difference_as_percent_of_the_mean_size": 22.9, "mean_absolute_difference_in_changes_between_members_as_percent_of_their_mean_size": 78.2}, "LDA against r²SCAN+rVV10": {"on_each_member's_sign": {"agree": 3, "disagree": 0}, "on_each_pair's_order": {"agree": 3, "disagree": 0}, "mean_difference": -33.2, "mean_absolute_difference_as_percent_of_the_mean_size": 24.4, "mean_absolute_difference_in_changes_between_members_as_percent_of_their_mean_size": 61.5}, "one-shot HSE06 against r²SCAN+rVV10": {"on_each_member's_sign": {"agree": 3, "disagree": 0}, "on_each_pair's_order": {"agree": 0, "disagree": 0, "too_close_to_tell": 3}, "mean_difference": -21.4, "mean_absolute_difference_as_percent_of_the_mean_size": 15.7, "mean_absolute_difference_in_changes_between_members_as_percent_of_their_mean_size": 91.6}}}, {"quantity": "the film's gap, in eV", "methods_and_checks": ["Single points, in VASP unless another code is named, on r²SCAN+rVV10 structures that the learned potential PET-MAD searched, at 0 K with static nuclei. One-shot HSE06 is HSE06's energy and levels on r²SCAN+rVV10's orbitals, without self-consistency. The crystals' ionisation energies in HSE06, one-shot or self-consistent, against 9 from photoemission on oxides and GaN: 7% off on average (our mark is 10%), and 3 are too large in size; the changes between them are 71% off (mark 50%), and 24 of 27 go the right way. This missed our marks. A search with twice the effort, from another seed, found a lower form, by over 0.02 J/m², in 3 of 34 films with an ending or moved ions that keep their phase. The largest gain was 0.09 J/m², or 8% of their mean surface energy. The records give the forms so found, but a film with no such start may have missed as much. With hydrogen on the faces, the levels depend on which of several nearly tied arrangements is lowest. In 33 of our first 94 watered films with several forms, those within 0.1 eV of each other differed by over 0.5 eV in the vacuum's step, and by up to 1.9 eV, or 30% of an ionisation energy. One-shot gaps are wider than self-consistent ones by 10% in TiO2, 32% in CeO2, and within 5% of them in our other compounds that had both."], "members": [{"member": "HfO2", "r²SCAN+rVV10": 4.78, "one-shot HSE06": 6.06}, {"member": "ZrO2", "r²SCAN+rVV10": 4.41, "one-shot HSE06": 5.63}, {"member": "Hf0.5Zr0.5O2", "r²SCAN+rVV10": 4.46, "one-shot HSE06": 5.71}], "agreement": {"margin": 0.05, "one-shot HSE06 against r²SCAN+rVV10": {"on_each_member's_sign": {"agree": 3, "disagree": 0}, "on_each_pair's_order": {"agree": 2, "disagree": 0, "too_close_to_tell": 1}, "mean_difference": 1.25, "mean_absolute_difference_as_percent_of_the_mean_size": 27.5, "mean_absolute_difference_in_changes_between_members_as_percent_of_their_mean_size": 16.2}}}, {"quantity": "the crystal's ionisation energy through the film's faces, as their mean, in eV", "methods_and_checks": ["Single points, in VASP unless another code is named, on r²SCAN+rVV10 structures that the learned potential PET-MAD searched, at 0 K with static nuclei. One-shot HSE06 is HSE06's energy and levels on r²SCAN+rVV10's orbitals, without self-consistency. The crystals' ionisation energies in HSE06, one-shot or self-consistent, against 9 from photoemission on oxides and GaN: 7% off on average (our mark is 10%), and 3 are too large in size; the changes between them are 71% off (mark 50%), and 24 of 27 go the right way. This missed our marks. A search with twice the effort, from another seed, found a lower form, by over 0.02 J/m², in 3 of 34 films with an ending or moved ions that keep their phase. The largest gain was 0.09 J/m², or 8% of their mean surface energy. The records give the forms so found, but a film with no such start may have missed as much. With hydrogen on the faces, the levels depend on which of several nearly tied arrangements is lowest. In 33 of our first 94 watered films with several forms, those within 0.1 eV of each other differed by over 0.5 eV in the vacuum's step, and by up to 1.9 eV, or 30% of an ionisation energy. One-shot gaps are wider than self-consistent ones by 10% in TiO2, 32% in CeO2, and within 5% of them in our other compounds that had both."], "members": [{"member": "HfO2", "r²SCAN+rVV10": 8.04, "one-shot HSE06": 8.8}, {"member": "ZrO2", "r²SCAN+rVV10": 7.17, "one-shot HSE06": 7.92}, {"member": "Hf0.5Zr0.5O2", "r²SCAN+rVV10": 7.58, "one-shot HSE06": 8.33}], "agreement": {"margin": 0.05, "one-shot HSE06 against r²SCAN+rVV10": {"on_each_member's_sign": {"agree": 3, "disagree": 0}, "on_each_pair's_order": {"agree": 3, "disagree": 0}, "mean_difference": 0.753, "mean_absolute_difference_as_percent_of_the_mean_size": 9.9, "mean_absolute_difference_in_changes_between_members_as_percent_of_their_mean_size": 1.1}}}, {"quantity": "the energy of the change from the bare film, against free HF at 0 K, in eV for each (HF taken up)", "methods_and_checks": ["Single points, in VASP unless another code is named, on r²SCAN+rVV10 structures that the learned potential PET-MAD searched, at 0 K with static nuclei. One-shot HSE06 is HSE06's energy and levels on r²SCAN+rVV10's orbitals, without self-consistency. It hasn't been checked against measurements. A search with twice the effort, from another seed, found a lower form, by over 0.02 J/m², in 3 of 34 films with an ending or moved ions that keep their phase. The largest gain was 0.09 J/m², or 8% of their mean surface energy. The records give the forms so found, but a film with no such start may have missed as much."], "members": [{"member": "HfO2", "r²SCAN+rVV10": -2.224, "r²SCAN": -2.103, "PBEsol": -1.982, "LDA": -2.358, "one-shot HSE06": -1.914}, {"member": "ZrO2", "r²SCAN+rVV10": -2.126, "r²SCAN": -1.991, "PBEsol": -1.852, "LDA": -2.239, "one-shot HSE06": -1.779}, {"member": "Hf0.5Zr0.5O2", "r²SCAN+rVV10": -2.159, "r²SCAN": -2.032, "PBEsol": -1.906, "LDA": -2.287, "one-shot HSE06": -1.836}], "agreement": {"margin": 0.03, "all methods": {"on_each_member's_sign": {"agree": 3, "disagree": 0}, "on_each_pair's_order": {"agree": 3, "disagree": 0}}, "r²SCAN against r²SCAN+rVV10": {"on_each_member's_sign": {"agree": 3, "disagree": 0}, "on_each_pair's_order": {"agree": 3, "disagree": 0}, "mean_difference": 0.128, "mean_absolute_difference_as_percent_of_the_mean_size": 5.9, "mean_absolute_difference_in_changes_between_members_as_percent_of_their_mean_size": 14.3}, "PBEsol against r²SCAN+rVV10": {"on_each_member's_sign": {"agree": 3, "disagree": 0}, "on_each_pair's_order": {"agree": 3, "disagree": 0}, "mean_difference": 0.256, "mean_absolute_difference_as_percent_of_the_mean_size": 11.8, "mean_absolute_difference_in_changes_between_members_as_percent_of_their_mean_size": 32.7}, "LDA against r²SCAN+rVV10": {"on_each_member's_sign": {"agree": 3, "disagree": 0}, "on_each_pair's_order": {"agree": 3, "disagree": 0}, "mean_difference": -0.125, "mean_absolute_difference_as_percent_of_the_mean_size": 5.8, "mean_absolute_difference_in_changes_between_members_as_percent_of_their_mean_size": 21.4}, "one-shot HSE06 against r²SCAN+rVV10": {"on_each_member's_sign": {"agree": 3, "disagree": 0}, "on_each_pair's_order": {"agree": 3, "disagree": 0}, "mean_difference": 0.327, "mean_absolute_difference_as_percent_of_the_mean_size": 15.1, "mean_absolute_difference_in_changes_between_members_as_percent_of_their_mean_size": 37.8}}}, {"quantity": "the mean surface stress, in N/m", "methods_and_checks": ["Single points, in VASP unless another code is named, on r²SCAN+rVV10 structures that the learned potential PET-MAD searched, at 0 K with static nuclei. One-shot HSE06 is HSE06's energy and levels on r²SCAN+rVV10's orbitals, without self-consistency. It hasn't been checked against measurements. A search with twice the effort, from another seed, found a lower form, by over 0.02 J/m², in 3 of 34 films with an ending or moved ions that keep their phase. The largest gain was 0.09 J/m², or 8% of their mean surface energy. The records give the forms so found, but a film with no such start may have missed as much."], "members": [{"member": "HfO2", "r²SCAN+rVV10": 2.33}, {"member": "ZrO2", "r²SCAN+rVV10": 2.79}, {"member": "Hf0.5Zr0.5O2", "r²SCAN+rVV10": 2.56}]}]}